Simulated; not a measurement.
{"fragment": "cyclo[C(CH3)(Si)CHCHCHCH]", "formula": "SiC6H7", "face": "HfSi(210)", "about": "Part of a network of reactions for the thermal atomic layer deposition of HfSi on itself. The slab was cut from the crystal at rev-vdW-DF2's lattice (a = 6.878, b = 3.778, c = 5.234 Å), and is 6.0 Å thick, with its lowest 42% of atoms held and Si outermost. In rev-vdW-DF2 it had the lowest surface energy of 39 endings of 9 low-index faces that aren't polar, each in its smallest cell, at chemical potentials midway between those of the film's equilibria with its two neighbouring solids. In rev-vdW-DF2's tests of this slab with Cl, CO and an adatom, a finer k-mesh than the energies' moved an energy of adsorption by up to 0.004 eV (0.2%), a wider cell (where the site was the same) by 0.009 eV (0.5%), and more held layers by 0.07 eV (4.1%), where the percentages are of those energies' mean size.", "method": "Plane-wave PAW DFT. rev-vdW-DF2 made the structures and vibrations, from starts that learned potentials proposed, and r²SCAN+rVV10, optB88-vdW and RPBE are single points on those structures. optB88-vdW is close kin to rev-vdW-DF2, so their agreement shows little, and RPBE has no dispersion, so it binds large fragments too weakly. A star marks what is adsorbed. Each fragment is alone in its cell on a clean face, where a film that grows is crowded and rough. Energies are electronic, with no zero-point energy unless they say so. The slab is Hf24Si24, with its lowest 20 atoms held, in a cell of 1.07 nm² by 25 Å, with a dipole correction. Its k-mesh is 2×2 shifted for structures and 3×3 for energies, which are extrapolated from a Gaussian smearing of 0.2 eV. Each energy had a search for lower electronic states. rev-vdW-DF2's also tested for a magnet, and the other methods have spin only where it found one. Free molecules and solids were relaxed in rev-vdW-DF2 too, in cells and meshes of their own, and each method has one cutoff for them and the slab. Atoms count as bonded within 1.22 times the sum of their covalent radii plus 0.1 Å, and hollows of different stacking aren't told apart. Wavenumbers are with the slab held still, so by the reduced mass the stretch of a bond to one of its atoms is too low, by up to about half where that atom is much the lighter.", "search": "The learned potential PET-MAD relaxed 112 starts, which were made by docking it at random sites. It then tried 96 changes to the lowest. Another learned potential relaxed 144 more starts. DFT relaxed 5 of the proposed structures.", "known_errors": ["Against 9 binding energies of H, O and small molecules on Ru, Rh and Ir, derived from measurements, the mean absolute error was 0.33 eV (29% of the mean size) in rev-vdW-DF2, 0.49 (43%) in r²SCAN+rVV10, 0.33 (29%) in optB88-vdW and 0.29 (25%) in RPBE. In rev-vdW-DF2, all of them were too strong. RPBE's error is mostly that of NH₃ and two alkanes, which it binds too weakly or not at all. In rev-vdW-DF2, 7 differences between them of over 0.2 eV (0.61 on average) were 25% off, and 100% had the right sign. So rev-vdW-DF2 missed our pass mark (0.2 eV and 25%, with differences under 50% off and 85% right in sign). Trends between faces are barely tested. No measured case had a halogen, a precursor or a large ligand, or was on Mo or a compound.", "A random 75 early fragments were searched again, about three times as hard and from another seed. In rev-vdW-DF2 that found a state over 0.1 eV lower (3% of a mean formation energy) in 6 of them, by at most 0.8 eV. The larger ones among them had had about 50 to 65 starts on PET-MAD, where later ones have 112."], "first_starts_that_became_something_else_on_PET-MAD": {"[CH3][C]12[CH][CH][CH][CH]1[Si]2*": 14, "(MeCp)* + Si*": 9, "[CH3][C]12[CH]3[CH]4[CH]5[CH]1[Si]4532*": 9, "[CH3][C]12[CH][CH][CH]3[CH]1[Si]32*": 5, "others": 8}, "formation_energy_eV": {"reaction": "6 CH4(g) + SiH4(g) → cyclo[C(CH3)(Si)CHCHCHCH]* + 10.5 H2(g)", "rev-vdW-DF2": 5.7, "r²SCAN+rVV10": 6.64, "optB88-vdW": 5.79, "RPBE": 7.67, "range": "1.97 eV, 31% of their mean size (0.94 eV without RPBE)", "signs": "agree"}, "in_rev-vdW-DF2": {"bonded": "Si to 3 Hf and 1 Si; C to 1 Hf (×2)", "bonds_to_the_slab_Å": {"Si6–Si(s)": [2.44], "Si6–Hf(s)": [2.63, 2.71, 3.21], "C11–Hf(s)": [2.63], "C13–Hf(s)": [2.86]}, "own_bonds_Å": {"C1–C5": 1.52, "C5–Si6": 2.02, "C5–C7": 1.47, "C7–C9": 1.37, "C9–C11": 1.44, "C5–C13": 1.48, "C11–C13": 1.4}, "bader_charge_e": -0.55, "bader_charges_e": {"C1": 0.04, "C5": -0.46, "Si6": 0.1, "C7": -0.07, "C9": -0.03, "C11": -0.19, "C13": -0.15}, "work_function_eV": {"clean": 4.4, "with_it": 3.96}, "d_band_centre_of_the_bonded_atoms_when_clean_eV": 1.4, "largest_move_of_a_slab_atom_Å": 0.31, "wavenumbers_cm-1": "60 72 76 137 144 166 203 222 234 252 318 403 563 573 653 714 736 800 821 861 896 947 1008 1019 1025 1063 1190 1201 1265 1357 1361 1396 1433 1440 1473 2928 2993 3010 3054 3111 3118 3133", "poses_and_their_eV_above_it_on_the_structures_mesh": [["Si to 3 Hf and 1 Si; C to 1 Hf (×2)", 0.0], ["Si to 2 Hf and 1 Si; C to 1 Hf (×2)", 0.12], ["Si to 3 Hf and 2 Si; C to 1 Hf", 0.2], ["Si to 3 Hf and 1 Si; C to 1 Si; C to 2 Hf; C to 1 Hf (×2)", 0.33]], "structure_Å": "C1 0.00 0.00 3.65; H2 -0.52 0.24 4.59; H3 0.93 -0.54 3.90; H4 -0.63 -0.68 3.06; C5 0.30 1.27 2.87; Si6 1.23 0.92 1.12; C7 1.25 2.28 3.37; H8 2.20 2.03 3.84; C9 0.80 3.54 3.05; H10 1.32 4.47 3.23; C11 -0.48 3.43 2.40; H12 -1.17 4.26 2.19; C13 -0.80 2.07 2.30; H14 -1.77 1.64 2.05; Si(s) 0.02 0.81 -0.99; Hf(s) 2.52 2.08 -0.86; Hf(s) 1.90 -1.23 -0.39; Hf(s) -0.40 3.33 -0.23"}, "doubts": ["Some of these results are doubtful; see the notes after them."], "notes_on_the_results": {"doubts": ["In DFT 1 of its 5 starts didn't stay whole, and the lowest of those became (MeCp)* + Si*, so this minimum may be a high and short-lived one, whose energy is no guide to how strongly the face binds it."]}, "run_times": ["a search for a fragment's poses with the learned potential PET-MAD (62 atoms): 460 s on 16 vCPUs (AMD EPYC).", "relaxations with a learned potential, and not DFT (62 atoms): 31 s on one shared H100.", "rev-vdW-DF2 relaxation of a slab, 6 runs (48 to 62 atoms): 69 to 508 s each on 16 vCPUs (AMD EPYC, Intel Xeon).", "rev-vdW-DF2 single point on a slab, with a search for lower electronic states, 3 runs (48 to 62 atoms): 46 to 502 s each on 16 vCPUs (AMD EPYC, Intel Xeon).", "r²SCAN+rVV10 single point on a slab, with a search for lower electronic states, 2 runs (48 to 62 atoms): 94 to 223 s each on 16 vCPUs (AMD EPYC, Intel Xeon).", "optB88-vdW single point on a slab, with a search for lower electronic states, 2 runs (48 to 62 atoms): 55 to 64 s each on 16 vCPUs (AMD EPYC, Intel Xeon).", "RPBE single point on a slab, with a search for lower electronic states, 2 runs (48 to 62 atoms): 33 to 59 s each on 16 vCPUs (AMD EPYC).", "rev-vdW-DF2 force constants of an adsorbate by finite differences in the DFT code, 3 runs (62 atoms): 488 to 866 s each on 16 vCPUs (Intel Xeon)."]}